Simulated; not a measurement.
{"formula": "BaInNpBr6", "space_group": "P-31c", "property": "orbital make-up of the electronic states", "method": {"name": "r²SCAN+U (U = 1 eV on Np), with Löwdin's projections of the states", "program": "dft", "known_error": "We haven't tested it with a U on an f shell, and without a U another choice of orbitals often changes a share by 10 to 60% of itself, and typically moves a centre by 0.1 eV, or by 0.3 for an early metal's d and 0.7 for a metal's p."}, "notes": ["The DFT code projects the states on free atoms' orbitals, made orthogonal by Löwdin's method, and our own script averages over energy, so counts and shares are approximate.", "A shell's centre is the mean energy of the middle 80% of its filled states, over all its element's atoms, and its marks are the means around their 10% and 90% points. Its count includes its share of the bonds, so a formally empty shell has one too.", "Energies are from the valence-band top, and states are counted down to −12 eV, or −17 for Ba 5p, In 5s, In 5p, Np 6d and Br 4p. A shell may have gaps between its marks, so its centre is a mean and needn't be a level. Weight in a distant band can pull a mark far out, and the centre too.", "The U lowers the filled states of the shell that it acts on and raises the empty ones, so these figures depend on its size.", "In reality the 5f states of Np are much changed by spin–orbit coupling and by correlation, which are left out, so their figures are only a rough guide.", "The shares of the highest filled and the lowest empty state are means over any states that are degenerate with them. Those within 0.3 eV can differ, since a flatter band nearby can outweigh that state.", "The rest of the states lies in shells that aren't named, such as most elements' outer s, or in no orbital, as between the atoms. Most metals' empty p shells aren't projected on, so their neighbours' counts and shares take in part of that weight.", "The empty d shell of Ba is projected on for the shares, and not for the counts.", "The d shells of Ba and Np are wide enough to take in part of the neighbours' states, so their weight in the filled states can be too high.", "These states are calculated without spin–orbit coupling, which would split Ba 5p, Br 4p and In 5p.", "The remaining notes are on the crystal's structure and ground state.", "The ground state's moments on neptunium are the spins alone, without the orbital moments that spin–orbit coupling brings. The real moments on neptunium, and their order, may be quite different, or they may vanish.", "r²SCAN+U can choose the wrong magnetic order, or give one to a crystal that really has none."], "caution": "The crystal's structure or ground state is in some doubt; see the notes after the results.", "values": {"filled_shells": {"Ba 5p": {"electrons_per_atom": 6.0, "centre_eV": -12.51, "lower_mark_eV": -13.1, "upper_mark_eV": -12.4}, "In 5s": {"electrons_per_atom": 2.0, "centre_eV": -2.51, "lower_mark_eV": -4.3, "upper_mark_eV": -0.6}, "In 5p": {"electrons_per_atom": 0.7, "centre_eV": null, "lower_mark_eV": null, "upper_mark_eV": -2.1}, "Np 6d": {"electrons_per_atom": 1.7, "centre_eV": null, "lower_mark_eV": null, "upper_mark_eV": -2.1}, "Np 5f": {"electrons_per_atom": 4.2, "centre_eV": -0.38, "lower_mark_eV": -1.9, "upper_mark_eV": -0.1}, "Br 4p": {"electrons_per_atom": 5.5, "centre_eV": -2.39, "lower_mark_eV": -3.3, "upper_mark_eV": -1.6}}, "shares_within_0.3_eV_of_the_valence_band_top_percent": {"Np 5f": 80, "Br 4p": 16, "In 5s": 2, "the rest": 1}, "shares_within_0.3_eV_of_the_conduction_band_bottom_percent": {"Np 5f": 95, "Br 4p": 2, "In 5p": 1, "the rest": 1}, "shares_of_the_highest_filled_state_percent": {"Np 5f": 65, "Br 4p": 24, "In 5s": 8, "Ba 5d": 1, "Np 6d": 1, "the rest": 1}, "shares_of_the_lowest_empty_state_percent": {"Np 5f": 96, "In 5p": 2, "Br 4p": 1, "the rest": 1}, "other_spins_edge_below_the_valence_band_top_eV": 0.33, "other_spins_edge_above_the_conduction_band_bottom_eV": 0.74, "top_and_bottom_have_opposite_spins": false}, "structure": {"cell": {"a": 8.086, "c": 13.142}, "sites": [["Ba", "2c", "1/3", "2/3", 0.25], ["In", "2b", 0, 0, 0], ["Np", "2d", "2/3", "1/3", 0.25], ["Br", "12i", 0.0292, 0.3695, 0.6274]], "relaxed_in": "r²SCAN+U (U = 1 eV on Np)", "starting_structure": "a calculated one from the Alexandria database"}, "ground_state": {"method": "r²SCAN+U", "program": "dft", "energy_above_hull_meV_per_atom": 71, "magnetic_order": "ferromagnetic", "kind_of_order_is_decided_in_this_method": false}, "notes_on_the_results": {"notes": ["Part of In 5p lies far down, among the s bands, which pull its lower mark down to −14.6 eV, and can pull its centre too, which comes out at −4.51 eV, so neither is given as a value.", "Part of Np 6d lies far down, among the s bands, which pull its lower mark down to −14.6 eV, and can pull its centre too, which comes out at −4.37 eV, so neither is given as a value.", "The highest energy at which Ba 5p holds most of the states is −12.44 eV, and the next band begins 8.00 eV above that.", "The remaining notes are on the crystal's structure and ground state.", "The magnetic order is undecided, since the lowest states are too close to rank with confidence. The spins lie 8.1 Å or more apart and hardly couple, so they would be paramagnetic at all but the lowest temperatures.", "The gap depends on the order: in r²SCAN+U and on the same k-points, another state, with opposed spins and no net moment, has a gap that is 0.08 eV wider.", "The electrons with a U may settle in several states, and this is the lowest that a search found in this cell."]}, "run_times": {"this_property": ["r²SCAN+U single point with density of states, 2 runs (18 atoms, 48 k-points, 320-point k-mesh for the density of states, spin-polarised): 96 to 98 s each on 16 vCPUs (Intel Xeon).", "Of these, the runs added for the analysis of the shells (methods run: r²SCAN+U) used 26 vCPU-minutes.", "Of these, the runs added for the analysis of the band edges (methods run: r²SCAN+U) used 26 vCPU-minutes.", "A calculation may also rest on runs that weren't added for it."]}}